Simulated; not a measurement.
{"formula": "C10H13BiCl2O2", "space_group": "P-1", "property": "effective masses", "method": {"name": "r²SCAN+rVV10 without spin–orbit coupling or phonons, as the bare bands' conductivity masses, averaged over each edge's carriers at 300 K", "program": "The DFT code and BoltzTraP2 26.3.1"}, "notes": ["A carrier's mass is the harmonic mean over directions.", "The distance to the next band is the least at one k-point, among the states within 0.1 eV of the edge.", "A density-of-states mass gives the effective density of states at 300 K, and can lie under the conductivity mass where a band isn't parabolic.", "Spin–orbit coupling on its heavy atoms can change the masses markedly.", "Coordinates of k are in the reciprocal axes of the conventional cell.", "The remaining notes are on the crystal's structure and ground state.", "In a crystal of molecules, the gap in r²SCAN+rVV10 was typically 35 to 45% narrower than by G₀W₀ in our tests.", "With spin–orbit coupling a gap in r²SCAN+rVV10 is usually too narrow, so it needn't be nearer the real one than the gap without."], "structure": {"cell": {"a": 8.327, "b": 8.783, "c": 9.289, "alpha": 66.95, "beta": 78.52, "gamma": 76.65}, "sites": [["H", "2i", 0.001, 0.5071, 0.2108], ["H", "2i", 0.0271, 0.2864, 0.2541], ["H", "2i", 0.0904, 0.7505, 0.933], ["H", "2i", 0.1128, 0.7957, 0.0988], ["H", "2i", 0.1303, 0.5941, 0.3741], ["H", "2i", 0.1996, 0.3931, 0.1618], ["H", "2i", 0.2401, 0.0278, 0.0524], ["H", "2i", 0.2919, 0.7094, 0.9944], ["H", "2i", 0.3225, 0.4848, 0.3118], ["H", "2i", 0.317, 0.6616, 0.527], ["H", "2i", 0.3717, 0.2846, 0.988], ["H", "2i", 0.3909, 0.5739, 0.7956], ["H", "2i", 0.4177, 0.9526, 0.941], ["C", "2i", 0.0869, 0.3877, 0.2462], ["C", "2i", 0.1711, 0.7929, 0.9834], ["C", "2i", 0.214, 0.4729, 0.4023], ["C", "2i", 0.2658, 0.4191, 0.5628], ["C", "2i", 0.2647, 0.2541, 0.6671], ["C", "2i", 0.2937, 0.0304, 0.9341], ["C", "2i", 0.3015, 0.2058, 0.8206], ["C", "2i", 0.3139, 0.5336, 0.6089], ["C", "2i", 0.345, 0.3216, 0.8679], ["C", "2i", 0.3544, 0.4838, 0.7607], ["Bi", "2i", 0.2257, 0.059, 0.5837], ["O", "2i", 0.1283, 0.35, 0.3996], ["O", "2i", 0.191, 0.9589, 0.8791], ["Cl", "2i", 0.1029, 0.9244, 0.3357], ["Cl", "2i", 0.4692, 0.1486, 0.3109]], "relaxed_in": "r²SCAN+rVV10", "starting_structure": "a measured one from the Crystallography Open Database"}, "values": {"electron_mass_mₑ": 7.7, "electron_masses_by_direction_mₑ": {"at 17° from b": 5.5, "at 20° from the normal to the ab plane": 8.0, "at 21° from [1−11]": 12}, "electron_density_of_states_mass_mₑ": 6.9, "effective_density_of_conduction_states_at_300_K_per_cm3": 4.5e+20, "conduction_bottom_at": "near k = (0.35, −0.35, 0)", "distance_to_the_next_conduction_band_eV": 0.15, "hole_mass_mₑ": 4.3, "hole_masses_by_direction_mₑ": {"at 8° from a": 2.3, "at 21° from b": 4.6, "normal to the ab plane": 19}, "hole_density_of_states_mass_mₑ": 4.7, "effective_density_of_valence_states_at_300_K_per_cm3": 2.5e+20, "valence_top_at": "zone-boundary point k = (0.5, 0.5, 0)", "distance_to_the_next_valence_band_eV": 0.09}, "ground_state": {"method": "r²SCAN+rVV10", "program": "dft", "energy_above_hull_meV_per_atom": 192, "magnetic_order": "none"}, "notes_on_the_results": {"notes": ["The conduction band comes within 0.02 eV of its bottom at the zone-boundary point k = (0.5, 0.5, 0) too."], "on_the_method": {"known_error": "We have no test on crystals of molecules or on bands as narrow as its electrons' and holes', whose masses depend strongly on the functional, and whose real carriers often hop as small polarons."}}, "run_times": {"this_property": ["r²SCAN+rVV10 single point with band energies, 6 runs (56 atoms, 3×3×3 k-mesh): from 8 s (bands at 2 k-points) to 49 s (bands at 320 k-points) on 16 vCPUs, summing to 2.8 min.", "BoltzTraP2, band interpolation and Boltzmann transport (56 atoms, 8 bands, 316 irreducible k-points): 6 s on 4 vCPUs (AMD EPYC).", "Together these used 45 vCPU-minutes."]}}